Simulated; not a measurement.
{"formula": "Mg2ZnS3", "space_group": "Cc", "property": "point defect", "of": {"defect": "interstitial H"}, "method": {"name": "HSE06 supercell at one k-point, with the atoms held where r²SCAN left them after a search in PBEsol, and corrected for its size", "program": "VASP 6.6.1, with our DFT code for the band gap and the permittivities, and pydefect 0.10.1 for the correction", "known_error": "Hydrogen's levels were 0.09 eV from measured ones on average in eight semiconductors, though in wide gaps it came out deep where a shallow state is also seen."}, "notes": ["Charges from +1 to −1 were calculated, in a supercell of 48 atoms whose images lie 10.4 Å apart. There, at one mean-value k-point, away from Γ, VASP relaxed eleven defect structures with PBEsol, and then, with r²SCAN, the best at each charge that the defect held. A relaxation stops, often at its first step in the second functional, once it is predicted to gain under 4 meV more in the first or 8 meV in the second, and that gain is counted. One that runs out of steps may have up to 50 meV left. The size correction (after Kumagai and Oba) uses a static permittivity of 7.0.", "Only its likeliest places were calculated, so a lower one may have been missed. Only the nearest neighbours are listed, so longer bonds may be left out.", "The remaining notes are on the crystal's structure and ground state.", "The gap in r²SCAN is typically 20 to 30% too narrow, by our tests."], "caution": "Some of these results are doubtful; see the notes after them.", "values": {"host_band_gap_eV": 4.1, "stable_charges": [1, -1], "transition_levels": [{"charges": "+1/-1", "above_valence_band_eV": 2.37, "below_conduction_band_eV": 1.73}]}, "structure": {"cell": {"a": 6.821, "b": 11.833, "c": 6.811, "beta": 109.32}, "sites": [["Mg", "4a", 0, 0.0836, 0], ["Mg", "4a", 0.001, 0.2529, 0.5003], ["Zn", "4a", 0.0017, 0.4187, 0.0016], ["S", "4a", 0.3662, 0.4156, 0.1202], ["S", "4a", 0.3795, 0.2439, 0.6211], ["S", "4a", 0.3816, 0.0777, 0.1346]], "relaxed_in": "r²SCAN", "starting_structure": "a calculated one from the Alexandria database"}, "ground_state": {"method": "r²SCAN", "program": "our DFT code", "energy_above_hull_meV_per_atom": 31, "magnetic_order": "none"}, "notes_on_the_results": {"notes": ["VASP then ran HSE06 on three of the defect's structures and on the perfect cell, with the atoms held. Those are the states that were stable in r²SCAN or might become so, and the hybrid hasn't tested any other charge. The valence-band top is the perfect cell's highest level, moved by r²SCAN's step from its k-point to the true top, and the gap of 4.1 eV is HSE06's by our DFT code.", "As the Fermi level rises through the gap, the defect's charge goes from +1 to −1. (+1/−1) lies 2.37 eV above the valence-band top and 1.73 eV below the conduction-band bottom. It takes more than one electron at once (negative U), and there the charge 0 lies 0.82 eV higher.", "Counting from the valence-band top, the study from r²SCAN's energies, in the same gap, has (+1/−1) at 2.32 eV.", "At a charge of +1, it has 1 S at 1.35 Å, and one Zn atom has moved 0.8 Å away from it. At a charge of −1, it has 3 Mg at 1.95 Å.", "HSE06 often makes so wide a gap too narrow, by a few tenths of an eV or, in the widest, by over 2 eV, so levels may lie further from one edge or both than is given, and one just inside the true gap may be missed."]}, "run_times": {"this_property": ["Our DFT code, r²SCAN single point (12 atoms, 36 k-points): 10 s on 4 vCPUs (Intel Xeon Platinum 8488C).", "Our DFT code, HSE06 single point with band energies (12 atoms, 3×3×3 k-mesh, bands at 2 k-points): 57 s on 16 vCPUs (AMD EPYC).", "Our DFT code, r²SCAN single point with band energies (12 atoms, 80 k-points, bands at 4 k-points): 16 s on 4 vCPUs (Intel Xeon 6975P-C).", "Our DFT code, r²SCAN DFPT Γ-point phonons, permittivity and Born charges with their ground state (12 atoms, 36 k-points, further k-points of its own for the field's response): 44 s on 16 vCPUs (AMD EPYC).", "pydefect, finite-size charge corrections, 13 runs: 2 to 3 s each on 4 vCPUs (AMD EPYC), summing to 34 s.", "Its runs, timed or not, include those on the perfect crystal, and the semilocal search for the defect's structures."]}}